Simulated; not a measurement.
{"formula": "Np2AsON", "space_group": "P3m1", "property": "magnetic ground state among collinear orders", "method": {"name": "r²SCAN", "program": "dft", "known_error": "On compounds of Ce, Yb and the actinides in our tests, it told rightly whether a magnet has a net moment or is an antiferromagnet in 29 of 41, and gave moments to 30 of 43 that have no magnetic order."}, "notes": ["The moments are spins alone, and a site's is that within a sphere whose radius is about 0.4 of its atom's shortest bond.", "A label such as Np1 counts that element's sites, in the structure's order.", "The values with spin–orbit coupling rest on a further run, with no atom moved and the spins started along c. All the others leave it out. A small change in an actinide's spin doesn't show that the coupling matters little.", "The polarisation is averaged over about 0.1 eV.", "A partly filled 5f shell has several states in r²SCAN, and a calculation can end in one that is up to 0.1 eV per atom above the lowest, with another gap and another ranking of the magnetic orders. In our tests, r²SCAN's volumes for metals with moments on uranium, plutonium or americium ran from 6% too small to 15% too large.", "The moments on neptunium are the spins alone, without the orbital moment, which opposes the spin and is usually as large or larger. The real moments on neptunium, and their order, may be quite different, and in many such metals they vanish.", "The fillings of the 5f orbitals in these states weren't compared, so some of the difference between them may not be a coupling of the spins.", "r²SCAN can give a metal moments that are too large, or that the real one lacks, and can choose the wrong order."], "caution": "Some of these results are doubtful; see the notes after them.", "structure": {"cell": {"a": 3.87, "c": 6.771}, "sites": [["Np", "1a", 0, 0, 0], ["Np", "1b", "1/3", "2/3", 0.431], ["As", "1c", "2/3", "1/3", 0.7126], ["O", "1a", 0, 0, 0.3434], ["N", "1b", "1/3", "2/3", 0.0931]], "relaxed_in": "r²SCAN", "starting_structure": "a guess, made by putting other elements into another crystal's structure, and relaxing or resizing it with learned potentials"}, "values": {"magnetic_order": "ferromagnetic", "kind_of_order_is_decided_in_this_method": true, "net_moment_μB_per_formula_unit": 6.0, "magnetisation_T": 0.8, "site_moments_μB": {"Np1": 2.66, "Np2": 2.71, "As": -0.19, "O": -0.05, "N": -0.2}, "spin_polarisation_at_fermi_level_percent": 100, "whole_band_gap_of_the_insulating_spin_eV": 1.23, "with_spin_orbit": {"sizes_of_spin_moments_μB": {"Np": 2.52, "As": 0.17, "N": 0.18}, "net_spin_moment_μB_per_formula_unit": 5.71}, "without_it_on_the_same_k_points": {"sizes_of_spin_moments_μB": {"Np": 2.68, "As": 0.19, "N": 0.2}, "net_spin_moment_μB_per_formula_unit": 6.0}, "list_of_orders": [{"order": "parallel spins", "energy_meV_per_magnetic_atom": 0}, {"order": "spins opposed in all of the Np1–Np2 pairs at 3.68 Å and none at 4.45 Å", "energy_meV_per_magnetic_atom": 35}, {"order": "spins opposed in 1/6 of the Np1–Np2 pairs at 3.68 Å and 1/3 at 4.45 Å", "energy_meV_per_magnetic_atom": 38}, {"order": "spins opposed in half of the Np1–Np2 pairs at 3.68 Å and half at 4.45 Å", "energy_meV_per_magnetic_atom": 54}]}, "ground_state": {"method": "r²SCAN", "program": "dft", "energy_above_hull_meV_per_atom": 0}, "notes_on_the_results": {"notes": ["By their coarse meshes of k-points, the list's energies can be several meV off.", "This is the lowest state found from 11 collinear starts. The list's distances and energies, per Np, are from rougher runs with fewer k-points, on the structure relaxed from parallel spins. With the two compared states relaxed and with the full k-points, the best other state lies 34 meV per Np higher. The list leaves out further states, from +62 up.", "It is a half-metal, with its gap in the minority spin. DFT can miss strong correlation in the 5f bands of neptunium, so the real states at the Fermi level may be quite different.", "The ground state's bands, in r²SCAN, touch or overlap only slightly, and that functional can close a real gap.", "Spin–orbit coupling takes the ground state's density of states at the Fermi level from 0.17 to 0.21 per eV per atom."]}}